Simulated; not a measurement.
{"material": "amorphous LaYO₃ on InGaAs₂", "family": "amorphous insulators on silicon, germanium and other cubic channels", "design": {"channel": "InGaAs2", "host": "La", "guest": "Y", "share": 0.5, "nitrogen": 0}, "what": "one cell of amorphous LaYO₃", "formula": "La19Y19O57", "method": "Quenched from the melt with the learned potential PET-MAD, which also gave the vibrations, and relaxed with its cell in r²SCAN (our DFT code). The gap with vibrations is from one snapshot, so its difference from the gap at rest is noisy. A gap is at Γ. It passes over one filled level for every 20 anions, and up to as many empty ones that are spread over fewer than ten atoms. The optical permittivity is from r²SCAN in VASP.", "check_against_measurements": {"summary": "This method failed its check, against internal photoemission from one group on 12 channels and photoemission from seven groups on silicon. Between channels, a change in the insulator's conduction edge over the channel's valence edge was 0.68 eV off (root mean square), where 0.5 was allowed and predicting no change gives 0.70. A change of insulator was 0.69 eV off for electrons, against 0.64, and 0.87 for holes, against 0.92. Without silica, both were about twice as far off as predicting no change. Against internal photoemission, the conduction edges of insulators other than silica lay 0.5 eV too low on silicon, on average, and 0.5 eV too high on germanium. Barriers for holes were 0.7 eV too high on average, and Al₂O₃'s and HfO₂'s on silicon 0.9 to 2.3 eV too high. Nine of the alloy channels weren't compared, SiGe among them. The channel's gap, which the barrier for electrons subtracts, is unchecked, as are the density, the permittivity and the bonds.", "properties": {}}, "caveats": ["By our own rule, a cell is partly crystallised if its cations' strongest Bragg peak is over half a perfect crystal's. Glassy ones have 0.15 to 0.4 of it, and some lie between.", "The hybrid's gaps of these glasses can miss those of real films by about 2 eV either way. Silica's is 9.9 eV against a measured 8.9 (Afanas'ev and Stesmans, 2000)."], "quench_ps": 13.8, "partly_crystallised": false, "density_g_cm3": 5.519, "optical_permittivity_zz": 4.012, "gap_ev": {"r2scan": 3.783, "hse06": 4.761, "dielectric_dependent_pbe0": 5.487, "dielectric_dependent_pbe0_with_vibrations": 5.405}, "cations": {"La": {"anions_around": 6.158, "median_bond_angstrom": 2.452}, "Y": {"anions_around": 5.947, "median_bond_angstrom": 2.278}}, "largest_force_left_ev_angstrom": 0.03, "structure_from_learned_potential": {"lattice_angstrom": [[11.64, 0.0, 0.0], [0.0, 11.64, 0.0], [0.0, 0.0, 11.64]], "sites_fractional": [["O", 0.9398, 0.9435, 0.5891], ["La", 0.021, 0.5424, 0.9618], ["O", 0.3045, 0.4859, 0.2001], ["O", 0.4225, 0.3068, 0.0849], ["La", 0.1678, 0.8822, 0.9707], ["O", 0.8025, 0.4774, 0.5973], ["O", 0.8886, 0.3761, 0.981], ["O", 0.6077, 0.7106, 0.8415], ["O", 0.7432, 0.28, 0.4447], ["O", 0.7465, 0.969, 0.8379], ["O", 0.7692, 0.7517, 0.6197], ["O", 0.764, 0.0566, 0.3654], ["O", 0.4352, 0.4846, 0.8846], ["Y", 0.5814, 0.3865, 0.987], ["La", 0.2848, 0.4183, 0.0045], ["La", 0.997, 0.7448, 0.2199], ["O", 0.4855, 0.7552, 0.1646], ["Y", 0.6504, 0.4351, 0.4749], ["O", 0.6621, 0.3044, 0.1479], ["O", 0.5368, 0.2367, 0.8813], ["Y", 0.778, 0.8927, 0.4608], ["La", 0.1483, 0.0283, 0.2393], ["La", 0.6735, 0.117, 0.1902], ["Y", 0.3425, 0.1798, 0.4903], ["O", 0.262, 0.0357, 0.8649], ["Y", 0.6139, 0.1092, 0.7802], ["O", 0.7683, 0.1999, 0.7134], ["O", 0.5033, 0.3177, 0.4913], ["O", 0.985, 0.9117, 0.854], ["O", 0.2993, 0.593, 0.5912], ["Y", 0.3728, 0.1412, 0.994], ["La", 0.5181, 0.8537, 0.9941], ["O", 0.4881, 0.1479, 0.6411], ["Y", 0.8068, 0.4249, 0.163], ["O", 0.6993, 0.4627, 0.8524], ["O", 0.6005, 0.8217, 0.3911], ["Y", 0.1147, 0.9801, 0.5125], ["Y", 0.6285, 0.1454, 0.4935], ["O", 0.7218, 0.8064, 0.0614], ["O", 0.1393, 0.6848, 0.0506], ["O", 0.3314, 0.7939, 0.8744], ["O", 0.5087, 0.1196, 0.3503], ["Y", 0.6338, 0.8565, 0.7139], ["Y", 0.8829, 0.0496, 0.7342], ["O", 0.2755, 0.3022, 0.6344], ["O", 0.0473, 0.1083, 0.3952], ["Y", 0.1839, 0.715, 0.4805], ["La", 0.4524, 0.3419, 0.7122], ["Y", 0.184, 0.1847, 0.7677], ["O", 0.2714, 0.3046, 0.361], ["O", 0.1951, 0.1459, 0.0815], ["Y", 0.8537, 0.9306, 0.9968], ["O", 0.7667, 0.5057, 0.3294], ["La", 0.2994, 0.6861, 0.1907], ["Y", 0.7114, 0.5892, 0.7123], ["O", 0.0435, 0.6298, 0.5827], ["La", 0.9727, 0.7714, 0.7039], ["O", 0.8852, 0.6015, 0.1024], ["La", 0.9098, 0.5684, 0.4489], ["La", 0.4773, 0.6775, 0.4872], ["O", 0.0951, 0.8489, 0.3712], ["O", 0.013, 0.912, 0.1105], ["La", 0.4382, 0.9339, 0.2951], ["O", 0.5359, 0.5405, 0.3548], ["La", 0.8682, 0.3561, 0.7776], ["Y", 0.1349, 0.4111, 0.2796], ["La", 0.4447, 0.364, 0.2814], ["La", 0.1502, 0.4519, 0.6059], ["La", 0.9989, 0.2218, 0.0415], ["O", 0.8324, 0.0982, 0.0654], ["O", 0.3368, 0.7539, 0.3741], ["O", 0.0227, 0.3895, 0.4503], ["O", 0.5533, 0.5352, 0.6278], ["La", 0.6628, 0.6792, 0.248], ["O", 0.2838, 0.022, 0.3914], ["O", 0.6508, 0.535, 0.0927], ["Y", 0.7414, 0.6383, 0.9702], ["O", 0.2357, 0.0737, 0.6244], ["O", 0.278, 0.8941, 0.1453], ["O", 0.6885, 0.9958, 0.6016], ["O", 0.9974, 0.1816, 0.8146], ["La", 0.4041, 0.6448, 0.7705], ["O", 0.1778, 0.8366, 0.6306], ["O", 0.1047, 0.402, 0.0864], ["O", 0.5044, 0.9628, 0.8218], ["O", 0.3026, 0.2739, 0.8731], ["Y", 0.3375, 0.9348, 0.7208], ["O", 0.8783, 0.6373, 0.8341], ["O", 0.463, 0.8021, 0.6479], ["Y", 0.9154, 0.2345, 0.3958], ["O", 0.5069, 0.0263, 0.0969], ["O", 0.8414, 0.7469, 0.3473], ["O", 0.1056, 0.5975, 0.3296], ["O", 0.074, 0.4309, 0.787], ["O", 0.9445, 0.3024, 0.2276]]}, "structure_after_r2scan": {"lattice_angstrom": [[11.604, -0.252, -0.129], [-0.252, 11.886, 0.128], [-0.129, 0.128, 11.44]], "sites_fractional": [["O", 0.9407, 0.9484, 0.5862], ["La", 0.0225, 0.5513, 0.9792], ["O", 0.3104, 0.4759, 0.1966], ["O", 0.417, 0.289, 0.0818], ["La", 0.1692, 0.8881, 0.9779], ["O", 0.8046, 0.484, 0.6024], ["O", 0.8797, 0.3862, 0.9772], ["O", 0.6081, 0.7078, 0.8397], ["O", 0.7494, 0.2853, 0.4605], ["O", 0.7428, 0.9645, 0.8383], ["O", 0.7647, 0.7607, 0.6237], ["O", 0.7723, 0.0658, 0.3725], ["O", 0.4223, 0.4723, 0.8872], ["Y", 0.569, 0.3893, 0.9857], ["La", 0.2611, 0.3792, 0.9969], ["La", 0.9985, 0.7602, 0.2267], ["O", 0.4779, 0.762, 0.1627], ["Y", 0.6505, 0.4353, 0.4753], ["O", 0.6444, 0.3141, 0.1575], ["O", 0.5452, 0.2353, 0.8844], ["Y", 0.7773, 0.8929, 0.4605], ["La", 0.1693, 0.0823, 0.2304], ["La", 0.6879, 0.1303, 0.1883], ["Y", 0.3452, 0.1747, 0.4875], ["O", 0.2624, 0.0266, 0.8627], ["Y", 0.6123, 0.1069, 0.7888], ["O", 0.7614, 0.1982, 0.7128], ["O", 0.5011, 0.3137, 0.48], ["O", 0.9836, 0.9184, 0.8507], ["O", 0.2978, 0.5848, 0.6028], ["Y", 0.3808, 0.1268, 0.9936], ["La", 0.531, 0.8564, 0.9953], ["O", 0.4929, 0.1498, 0.6412], ["Y", 0.7995, 0.4269, 0.1646], ["O", 0.6907, 0.4631, 0.846], ["O", 0.6027, 0.8203, 0.3921], ["Y", 0.1149, 0.9759, 0.5019], ["Y", 0.6329, 0.1465, 0.4976], ["O", 0.7291, 0.8006, 0.0632], ["O", 0.1375, 0.703, 0.0735], ["O", 0.3295, 0.7882, 0.8818], ["O", 0.516, 0.1144, 0.3477], ["Y", 0.6292, 0.8579, 0.7121], ["Y", 0.8768, 0.0503, 0.7269], ["O", 0.2674, 0.297, 0.6221], ["O", 0.0508, 0.1104, 0.3876], ["Y", 0.1879, 0.7111, 0.4904], ["La", 0.4497, 0.3368, 0.7119], ["Y", 0.1851, 0.1668, 0.7617], ["O", 0.2709, 0.2702, 0.3304], ["O", 0.1801, 0.1868, 0.0483], ["Y", 0.8571, 0.9313, 0.9954], ["O", 0.7656, 0.5055, 0.3309], ["La", 0.3029, 0.6646, 0.1961], ["Y", 0.7118, 0.5952, 0.7101], ["O", 0.0441, 0.6221, 0.593], ["La", 0.9737, 0.7763, 0.7014], ["O", 0.883, 0.604, 0.1123], ["La", 0.9231, 0.5566, 0.4438], ["La", 0.479, 0.6748, 0.4881], ["O", 0.0905, 0.8341, 0.3864], ["O", 0.0194, 0.9285, 0.114], ["La", 0.439, 0.9361, 0.2902], ["O", 0.5351, 0.5435, 0.3537], ["La", 0.8476, 0.3572, 0.7727], ["Y", 0.1499, 0.4111, 0.2919], ["La", 0.4549, 0.3543, 0.2711], ["La", 0.1498, 0.4508, 0.6345], ["La", 0.9786, 0.2298, 0.0343], ["O", 0.8238, 0.0973, 0.0419], ["O", 0.3359, 0.7529, 0.3735], ["O", 0.0249, 0.3837, 0.4456], ["O", 0.5565, 0.5317, 0.6213], ["La", 0.6658, 0.6784, 0.2499], ["O", 0.2836, 0.02, 0.3858], ["O", 0.6467, 0.535, 0.0905], ["Y", 0.744, 0.6392, 0.9714], ["O", 0.2415, 0.0643, 0.6197], ["O", 0.2976, 0.9732, 0.1211], ["O", 0.694, 0.9972, 0.6024], ["O", 0.9964, 0.1943, 0.7904], ["La", 0.4017, 0.6412, 0.7849], ["O", 0.1724, 0.8336, 0.6352], ["O", 0.0845, 0.406, 0.1135], ["O", 0.5013, 0.9587, 0.8182], ["O", 0.3169, 0.2557, 0.8545], ["Y", 0.3331, 0.9236, 0.722], ["O", 0.883, 0.6413, 0.8393], ["O", 0.4553, 0.7967, 0.6479], ["Y", 0.9087, 0.2212, 0.3961], ["O", 0.535, 0.0267, 0.09], ["O", 0.8394, 0.7479, 0.3521], ["O", 0.1217, 0.5948, 0.3361], ["O", 0.1221, 0.4519, 0.8328], ["O", 0.8887, 0.2682, 0.2171]]}, "run_times": ["r²SCAN and HSE06 on the channel's crystal in our DFT code (8 atoms): 279 s on 16 vCPUs (AMD EPYC).", "melt, quench and vibrations of the glass with PET-MAD, 6 runs (95 atoms): 1,310 to 1,797 s each on 4 vCPUs (AMD EPYC).", "r²SCAN relaxation of the glass in our DFT code, 6 runs (95 atoms): 314 to 618 s each on 16 vCPUs (AMD EPYC, Intel Xeon).", "levels of the glass in our DFT code, once with HSE06 and twice with dielectric-dependent PBE0, 6 runs (95 atoms): 247 to 301 s each on 16 vCPUs (AMD EPYC).", "melt and quench of the insulator on the channel with PET-MAD, 10 runs (230 atoms): 493 to 1,729 s each on 16 vCPUs (AMD EPYC, Intel Xeon).", "r²SCAN relaxation of the stack in our DFT code, 10 runs (230 atoms): 365 to 614 s each on 16 vCPUs (AMD EPYC, Intel Xeon)."]}